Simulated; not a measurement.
{"formula": "BaHfN2", "space_group": "P4/nmm", "property": "point defect", "of": {"defect": "Nb on Hf's site"}, "method": {"name": "DD-RSH-CAM supercell at one k-point, with the atoms held where r²SCAN left them after a search in PBEsol, and corrected for its size", "program": "VASP 6.6.1, with our DFT code for the band gap and the permittivities, and pydefect 0.10.1 for the correction", "known_error": "Seventeen donors' levels were 0.19 eV from measured ones on average, but the six deeper than 0.1 eV were 0.4 off and the worst 1.7."}, "notes": ["Charges from +1 to −1 were calculated, in a supercell of 64 atoms whose images lie 11.7 Å apart. There, at one mean-value k-point, away from Γ, VASP relaxed eight defect structures with PBEsol, and then, with r²SCAN, the best at each charge that the defect held. A relaxation stops, often at its first step in the second functional, once it is predicted to gain under 4 meV more in the first or 8 meV in the second, and that gain is counted. One that runs out of steps may have up to 50 meV left. The size correction (after Kumagai and Oba) uses a static permittivity of 20 to 31 by axis.", "Only the nearest neighbours are listed, so longer bonds may be left out.", "The remaining notes are on the crystal's structure and ground state.", "The gap in r²SCAN is typically 20 to 30% too narrow, by our tests."], "caution": "Some of these results are doubtful; see the notes after them.", "structure": {"origin_choice": 2, "cell": {"a": 4.132, "c": 8.394}, "sites": [["Ba", "2c", 0.25, 0.25, 0.3486], ["Hf", "2c", 0.25, 0.25, 0.9145], ["N", "2a", 0.75, 0.25, 0], ["N", "2c", 0.25, 0.25, 0.679]], "relaxed_in": "r²SCAN", "starting_structure": "a calculated one from the Materials Project"}, "values": {"host_band_gap_eV": 2.61, "stable_charges": [1, 0], "transition_levels": [{"charges": "+1/0", "above_valence_band_eV": 2.24, "below_conduction_band_eV": 0.37}]}, "ground_state": {"method": "r²SCAN", "program": "our DFT code", "energy_above_hull_meV_per_atom": 0, "magnetic_order": "none"}, "notes_on_the_results": {"notes": ["VASP then ran DD-RSH-CAM on three of the defect's structures and on the perfect cell, with the atoms held. Those are the states that were stable in r²SCAN or might become so, and the hybrid hasn't tested any other charge. The valence-band top is the perfect cell's highest level, moved by r²SCAN's step from its k-point to the true top, and the gap of 2.6 eV is DD-RSH-CAM's by our DFT code. These values leave out spin–orbit coupling, which narrows the ground state's gap by 0.07 eV. DD-RSH-CAM's share of exact exchange falls from 100% at short range to 15% at long range, which is the inverse of the crystal's electronic permittivity, and is half way between at 0.4 Å. Where a band edge is made of d levels whose shell isn't full, DD-RSH-CAM's gap can be far too wide: by 1 to 3 eV in the monoxides from MnO to NiO (Liu et al., 2020, J. Phys.: Condens. Matter 32, 015502). In our tests it is 0.7 eV too wide in TiO₂, whose shell is empty, and in LiCoO₂, whose cobalt has no moment, it is 6.5 eV where HSE06 gives 4.2.", "As the Fermi level rises through the gap, the defect's charge goes from +1 to 0. (+1/0) lies 2.24 eV above the valence-band top and 0.37 eV below the conduction-band bottom. No negative state was found to be stable in the gap (though the crossing (0/−1) lies only 0.16 eV inside the conduction band).", "Counting from the valence-band top, the study from r²SCAN's energies, in HSE06's gap of 2.3 eV, has (+1/0) at 2.08 eV. That puts (+1/0) 0.20 eV below HSE06's conduction-band bottom.", "At a charge of +1, it has 5 N at 1.85 to 2.14 Å, where Hf had 5 N at 1.98 to 2.19 Å. At a charge of 0, with one unpaired electron and 67% of the atoms' spin on one Nb, it has 5 N at 1.88 to 2.19 Å, where Hf had 5 N at 1.98 to 2.19 Å.", "At a charge of 0, DD-RSH-CAM leaves a force of 0.9 eV/Å, net of any in the perfect cell, on an atom, so that state might gain up to some tenths of an eV by relaxing.", "Where Nb has a partly filled d or f shell, its levels are less sure, since its structures and spins are r²SCAN's, and a hybrid too can misplace such a shell. At a charge of −1 the extra electrons spread widely from each of the search's usual starting structures that settled in PBEsol, whose conduction band lies too low. So four distorted starting structures were relaxed again at a k-point where that band lies 0.69 eV higher. None gave a settled structure with those electrons localised in the gap. A DX centre isn't ruled out."]}, "run_times": {"this_property": ["Our DFT code, r²SCAN DFPT permittivity and Born charges with their ground state (8 atoms, 100 k-points, further k-points of its own for the field's response): 47 s on 4 vCPUs (AMD EPYC).", "Our DFT code, RPA@r²SCAN dielectric matrix at one q-point with its ground state (8 atoms, 4 k-points, 1,287 empty bands, 150 eV screening cutoff): 20 s on 16 vCPUs (AMD EPYC).", "Our DFT code, DD-RSH-CAM single point (8 atoms, 64 k-points): 29 s on 16 vCPUs (AMD EPYC).", "Our DFT code, DD-RSH-CAM's screened stand-in single point with band energies (8 atoms, 64 k-points, bands at 1 k-point): 34 s on 16 vCPUs (AMD EPYC).", "Our DFT code, r²SCAN single point (8 atoms, 64 k-points): 10 s on 4 vCPUs (Intel Xeon Platinum 8488C).", "Our DFT code, HSE06 single point with band energies (8 atoms, 64 k-points, bands at 1 k-point): 25 s on 16 vCPUs (AMD EPYC).", "Our DFT code, r²SCAN single point with band energies (8 atoms, 128 k-points, bands at 4 k-points): 8 s on 4 vCPUs (AMD EPYC).", "Our DFT code, r²SCAN DFPT Γ-point phonons, permittivity and Born charges with their ground state (8 atoms, 100 k-points, further k-points of its own for the field's response): 25 s on 16 vCPUs (AMD EPYC).", "pydefect, finite-size charge corrections, 11 runs: 2 s each on 4 vCPUs (Intel Xeon), summing to 22 s.", "Its runs, timed or not, include those on the perfect crystal, and the semilocal search for the defect's structures."]}}